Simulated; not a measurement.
{"formula": "Fe3PtP8", "space_group": "P2/m", "property": "band gap", "method": {"name": "HSE06, without phonons or spin–orbit coupling", "program": "dft", "known_error": "In our tests HSE06 closed several narrow gaps, of up to 0.3 eV, and an optical one of 0.75 eV. A zero can also be false where the real crystal has a lower symmetry."}, "notes": ["The run keeps the crystal's symmetry, so it could miss a gap that needs orbitals or charges to order.", "The remaining notes are on the crystal's structure and ground state.", "r²SCAN puts the magnetic metals Cr, Fe and Co too low in energy beside many of their compounds, so one that has been made can seem unstable, most of all where that element is among its competing phases.", "r²SCAN can give a metal moments that are too large, or that the real one lacks, and can choose the wrong order."], "caution": "The crystal's structure or ground state is in some doubt; see the notes after the results.", "values": {"band_gap_eV": 0.0, "sizes_of_the_largest_moments_within_atomic_spheres_μB": {"Fe": 0.83}}, "structure": {"cell": {"a": 4.925, "b": 2.902, "c": 11.373, "beta": 90.12}, "sites": [["Fe", "1a", 0, 0, 0], ["Fe", "2n", 0.4956, 0.5, 0.7527], ["Pt", "1c", 0, 0, 0.5], ["P", "2m", 0.1755, 0, 0.6975], ["P", "2m", 0.1808, 0, 0.1816], ["P", "2n", 0.3252, 0.5, 0.9362], ["P", "2n", 0.3495, 0.5, 0.428]], "relaxed_in": "r²SCAN", "starting_structure": "a guess, made by putting other elements into a structure that a learned potential had relaxed, and scaling its cell"}, "ground_state": {"method": "r²SCAN", "program": "dft", "energy_above_hull_meV_per_atom": 91, "band_gap_eV": 0.0, "band_gap_with_spin_orbit_eV": 0.0, "magnetic_order": "antiferromagnetic", "kind_of_order_is_decided_in_this_method": false}, "notes_on_the_results": {"notes": ["The remaining notes are on the crystal's structure and ground state.", "The magnetic order is undecided, since the lowest states are too close to rank with confidence."]}, "run_times": {"this_property": ["HSE06 single point with band energies (12 atoms, 108 k-points, bands at 11 k-points, spin-polarised): 61 s on 16 vCPUs (AMD EPYC).", "HSE06 single point (12 atoms, 108 k-points, spin-polarised): 49 s on 16 vCPUs (AMD EPYC).", "Together these used 29 vCPU-minutes."]}}